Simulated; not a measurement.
{"formula": "FrCuMnF6", "space_group": "P-1", "property": "band gap", "method": {"name": "HSE06, without phonons or spin–orbit coupling, but for the values that name the coupling", "program": "dft", "known_error": "In our tests on 44 magnetic insulators of 3d metals, HSE06 missed the measured gap, mostly an edge of absorption, by 0.7 eV on average, and was usually too wide."}, "notes": ["The least direct gap is taken within one spin.", "HSE06's band edges were sought on its k-mesh, at points where the ground state's bands lie at or near their edges, and where its own levels pointed to a narrower gap. So a place that symmetry doesn't fix is usually taken from those bands, and is only rough.", "Excitations within a partly filled d shell can absorb light far below this gap.", "That is with the moments along c, and is only an estimate, since a magnet's band edges may be other states in the two methods.", "Coordinates of k are in the reciprocal axes of the conventional cell.", "The remaining notes are on the crystal's structure and ground state.", "Nearly all the compounds of Fr from which the hull is built are copies of like elements' compounds, so a missing competing phase is likelier than usual.", "r²SCAN+U can choose the wrong magnetic order, or give one to a crystal that really has none.", "With a U, an order of the d orbitals can distort a crystal far more than it really does."], "caution": "The crystal's structure or ground state is in some doubt; see the notes after the results.", "structure": {"cell": {"a": 7.152, "b": 7.255, "c": 7.457, "alpha": 62.13, "beta": 62.31, "gamma": 61.79}, "sites": [["Fr", "2i", 0.3804, 0.3733, 0.3616], ["Cu", "1a", 0, 0, 0], ["Cu", "1d", 0.5, 0, 0], ["Mn", "1b", 0, 0, 0.5], ["Mn", "1c", 0, 0.5, 0], ["F", "2i", 0.0441, 0.0935, 0.6668], ["F", "2i", 0.067, 0.6627, 0.7095], ["F", "2i", 0.0792, 0.6768, 0.0533], ["F", "2i", 0.3013, 0.9315, 0.3527], ["F", "2i", 0.3041, 0.9508, 0.9252], ["F", "2i", 0.3343, 0.3025, 0.9449]], "relaxed_in": "r²SCAN+U (U = 1.7 eV on Mn)", "starting_structure": "a guess, made by putting other elements into another crystal's structure, with its cell estimated from like compounds, by learned potentials and a fit to DFT's volumes"}, "values": {"band_gap_eV": 3.5, "gap_type": "indirect", "valence_top_at": "zone-boundary point k = (0.5, 0.5, 0.5)", "conduction_bottom_at": "near k = (0.2, 0.3, −0.3)", "least_direct_gap_eV": 3.57, "least_direct_gap_at": "zone-boundary point k = (0.5, 0.5, 0.5)", "band_gap_with_spin_orbit_eV": 3.49, "sizes_of_the_largest_moments_within_atomic_spheres_μB": {"Mn": 3.33, "Cu": 0.82}}, "ground_state": {"method": "r²SCAN+U", "program": "dft", "energy_above_hull_meV_per_atom": 0, "band_gap_eV": 1.18, "band_gap_with_spin_orbit_eV": 1.18, "magnetic_order": "ferrimagnetic", "kind_of_order_is_decided_in_this_method": false}, "notes_on_the_results": {"notes": ["Both edges belong to the majority spin.", "The gap with spin–orbit coupling is HSE06's, less the 0.01 eV that the coupling takes from the gap in r²SCAN+U on this structure.", "The remaining notes are on the crystal's structure and ground state.", "The crystal's relaxation began in space group Imma with 18 atoms in the primitive cell, and didn't keep that symmetry.", "The magnetic order is undecided, since an order that lay near or below parallel spins in rougher runs has no final run on this structure."]}, "run_times": {"this_property": ["HSE06 single point with band energies, 2 runs (18 atoms, 3×3×3 k-mesh, bands at 9 k-points, spin-polarised): 12 to 21 min each on 32 vCPUs (Intel Xeon).", "PBEsol+U single point (18 atoms, 12 k-points, spin-polarised): 30 s on 4 vCPUs (Intel Xeon).", "PBEsol+U single point (18 atoms, 12 k-points, spin-polarised): 70 s on 16 vCPUs (Intel Xeon).", "PBEsol+U search for the lowest filling of the orbitals (18 atoms, 12 k-points, spin-polarised, light settings): 48 s on 4 vCPUs (Intel Xeon).", "Together these used 18 vCPU-hours."]}}